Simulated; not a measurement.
{"formula": "Ti2NbSi2", "space_group": "P4/mbm", "property": "Bader charges", "method": {"name": "r²SCAN, with Bader's analysis of the density", "program": "our DFT code", "known_error": "In our tests on over 100 crystals, our DFT code's and VASP's mean charges of an element differed by 0.01 e in the median, and by about 0.3 e at most, in perchlorates, where our DFT code's match a calculation with all the electrons."}, "notes": ["A Bader charge is not an oxidation state: in a salt it's usually smaller, and in an alloy it also counts how the atoms share the space.", "Our own script averages the atoms' charges, and gives any maximum of the density on a bond between two like atoms of a non-metal or metalloid to those atoms.", "Electrons between the atoms, as in an electride, count as an atom's unless the density has a maximum there."], "values": {"mean_charges_e": {"Ti": 1.23, "Nb": 0.37, "Si": -1.42}, "mean_basin_volumes_Å3": {"Ti": 10.5, "Nb": 17.9, "Si": 18.9}}, "structure": {"cell": {"a": 6.7, "c": 3.419}, "sites": [["Ti", "4g", 0.1731, 0.6731, 0], ["Nb", "2b", 0, 0, 0.5], ["Si", "4h", 0.3744, 0.8744, 0.5]], "relaxed_in": "r²SCAN", "starting_structure": "a calculated one from the Alexandria database"}, "ground_state": {"method": "r²SCAN", "program": "our DFT code", "energy_above_hull_meV_per_atom": 21, "magnetic_order": "none"}, "run_times": {"this_property": ["Our DFT code, r²SCAN single point with Bader charges (10 atoms, 576 k-points): 28 s on 4 vCPUs (AMD EPYC)."]}}